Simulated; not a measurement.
{"formula": "Y8GeAs3Se4", "space_group": "R-3m", "property": "orbital make-up of the electronic states", "method": {"name": "r²SCAN, with Löwdin's projections of the states", "program": "our DFT code", "known_error": "In our tests on 61 crystals, our DFT code and VASP agreed within 0.05 eV on a centre and 1 point on a share nine times in ten, but another choice of orbitals often changes a share by 10 to 60% of itself, and typically moves a centre by 0.1 eV, or by 0.3 for an early metal's d and 0.7 for a metal's p."}, "notes": ["Our DFT code projects the states on free atoms' orbitals, made orthogonal by Löwdin's method, and our own script averages over energy, so counts and shares are approximate.", "A shell's centre is the mean energy of the middle 80% of its filled states, over all its element's atoms, and its marks are the means around their 10% and 90% points. Its count includes its share of the bonds, so a formally empty shell has one too.", "Energies are from the Fermi level, and states are counted down to −17 eV. A shell may have gaps between its marks, so its centre is a mean and needn't be a level. Weight in a distant band can pull a mark far out, and the centre too.", "Densities of states are of both spins, and are converged to about 5%, except beside narrow peaks and in dips. Those at the Fermi level are averaged over about 0.1 eV, so beside a steep edge they take in its tail.", "The rest of the states lies in shells that aren't named, such as most elements' outer s, or in no orbital, as between the atoms. Most metals' empty p shells aren't projected on, so their neighbours' counts and shares take in part of that weight.", "The d shell of Y is wide enough to take in part of the neighbours' states, so its weight in the filled states and at the Fermi level can be too high.", "These states are calculated without spin–orbit coupling, which would split Se 4p."], "structure": {"cell": {"a": 8.211, "c": 20.162}, "sites": [["Y", "6c", 0, 0, 0.2542], ["Y", "18h", 0.1652, 0.8348, 0.0789], ["Ge", "3a", 0, 0, 0], ["As", "9e", 0.5, 0, 0], ["Se", "3b", 0, 0, 0.5], ["Se", "9d", 0.5, 0, 0.5]], "relaxed_in": "r²SCAN", "starting_structure": "a calculated one from the Alexandria database"}, "values": {"filled_shells": {"Y 4d": {"electrons_per_atom": 2.0, "centre_eV": null, "lower_mark_eV": null, "upper_mark_eV": -0.7}, "Ge 4s": {"electrons_per_atom": 1.3, "centre_eV": -8.61, "lower_mark_eV": -8.6, "upper_mark_eV": -7.6}, "Ge 4p": {"electrons_per_atom": 3.3, "centre_eV": -2.07, "lower_mark_eV": -3.8, "upper_mark_eV": -1.5}, "As 4s": {"electrons_per_atom": 1.5, "centre_eV": -11.43, "lower_mark_eV": -11.6, "upper_mark_eV": -11.0}, "As 4p": {"electrons_per_atom": 4.0, "centre_eV": -3.29, "lower_mark_eV": -4.6, "upper_mark_eV": -2.5}, "Se 4p": {"electrons_per_atom": 4.7, "centre_eV": -4.82, "lower_mark_eV": -5.7, "upper_mark_eV": -3.5}}, "states_at_the_fermi_level_per_eV_per_atom": 0.3, "mean_states_per_eV_per_atom_in_ranges_from_the_fermi_level": {"−1.5 to 0 eV": 0.14, "−0.3 to 0 eV": 0.26, "0 to 0.3 eV": 0.35, "0 to 1.5 eV": 0.49}, "shares_at_the_fermi_level_percent": {"Y 4d": 83, "Se 4p": 6, "As 4p": 4, "Ge 4p": 2, "the rest": 5}, "states_at_the_fermi_level_per_eV_per_atom_of_its_element": {"Y 4d": 0.5, "Ge 4s": 0.002, "Ge 4p": 0.1, "As 4s": 0.003, "As 4p": 0.07, "Se 4p": 0.067}}, "ground_state": {"method": "r²SCAN", "program": "our DFT code", "energy_above_hull_meV_per_atom": 0, "magnetic_order": "none"}, "notes_on_the_results": {"notes": ["Part of Y 4d lies far down, among the s bands, which pull its lower mark down to −9.6 eV, and can pull its centre too, which comes out at −3.59 eV, so neither is given as a value.", "Within 1.5 eV of the Fermi level the density of states, per eV and atom and averaged over about 0.1 eV, is highest (0.81) at the upper end of that range. Within 1.5 eV of the Fermi level it is lowest (0.037) at −1.20 eV."]}, "run_times": {"this_property": ["Our DFT code, r²SCAN single point with density of states (16 atoms, 6×6×6 k-mesh, 10×10×10 k-mesh for the density of states): 47 s on 16 vCPUs (AMD EPYC)."]}}